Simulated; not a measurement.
{"formula": "MgGa2Se4", "space_group": "I-42m", "property": "relaxed structure and formation energy", "method": {"name": "r²SCAN+rVV10", "program": "dft"}, "notes": ["A learned potential took the relaxation's first steps, and DFT finished it. No distortion of lower symmetry was looked for, except any that an order of spins or orbitals brings, so the crystal may be unstable against one.", "The hull is built from a list of measured and predicted phases of these elements, in the same method. Most of those were relaxed by a learned potential and then loosely by DFT, which in a few left the potential's cell as it was.", "The formation energy is relative to hcp Mg, α-Ga and trigonal Se.", "The gap in r²SCAN+rVV10 is typically 20 to 30% too narrow, by our tests."], "caution": "Some of these results are doubtful; see the notes after them.", "structure": {"cell": {"a": 5.457, "c": 11.683}, "sites": [["Mg", "2a", 0, 0, 0], ["Ga", "4d", 0, 0.5, 0.25], ["Se", "8i", 0.2281, 0.2281, 0.375]], "relaxed_in": "r²SCAN+rVV10", "before_relaxation": {"source": "a calculated one from the Alexandria database", "space_group": "I-42m", "cell": {"a": 5.543, "c": 11.876}, "sites": [["Mg", "2a", 0, 0, 0], ["Ga", "4d", 0, 0.5, 0.25], ["Se", "8i", 0.2285, 0.2285, 0.3749]]}}, "values": {"formation_energy_eV_per_atom": -0.908, "energy_above_hull_meV_per_atom": 17, "cohesive_energy_eV_per_atom": 3.58, "band_gap_eV": 1.69, "gap_is_direct": true, "least_direct_gap_eV": 1.69, "density_g_per_cm3": 4.58, "volume_Å3_per_atom": 24.85, "magnetic_order": "none", "dimensions_of_bonding": 3, "is_polar": false, "nearest_neighbours_Å": {"Ga–Se": 2.43, "Mg–Se": 2.56}, "neighbours": {"Mg": "4 Se at 2.56 Å [MgSe₄ tetrahedron]", "Ga": "4 Se at 2.43 Å [GaSe₄ tetrahedron]", "Se": "2 Ga at 2.43 Å and 1 Mg at 2.56 Å"}, "shortest_distances_of_other_pairs_Å": {"Ga–Ga": 3.86, "Mg–Ga": 4.0}, "lowest_mixture_of_other_formulas": [{"formula": "Ga2Se3", "space_group": "Cc", "share_of_atoms": 0.714, "formation_energy_eV_per_atom": -0.694, "structure_is_from": "the Materials Project"}, {"formula": "MgSe", "space_group": "Fm-3m", "share_of_atoms": 0.286, "formation_energy_eV_per_atom": -1.473, "structure_is_from": "the Materials Project"}], "energy_above_that_mixture_meV_per_atom": 9}, "measured": ["Measured on MgGa2Se4 (defect chalcopyrite-like, tetragonal, I-4): band gap 2.96 eV (powder, 300 K, UV-Vis-NIR diffuse reflectance)."], "notes_on_the_results": {"notes": ["Through its 4 Se, Mg shares corners with 8 Ga. Through its 4 Se, Ga shares corners with 4 Mg and 4 Ga (Ga–Se–Ga 105°).", "The crystal lies 17 meV per atom above another structure of this formula, one built by analogy with a form of ZnGa₂Se₄, in space group I-4. That structure has a formation energy of −0.925 eV per atom and 25.0 Å³ per atom, and is listed with 7 atoms in its primitive cell. On its own mesh of k-points, that structure's gap is 2.5 eV in r²SCAN+rVV10.", "No moments survive from a start with parallel spins.", "The band gap is direct, at Γ. The valence bands are as high at a point near k = (0.17, 0.17, 0), to within 0.01 eV. Here k is in the reciprocal axes of the conventional cell."], "on_the_method": {"known_error": "On compounds with a large volume per atom in our tests, it missed measured formation enthalpies by 0.06 eV per atom and volumes by 1.7% on average. Its competing phases and elements may have used any of our builds. Put on one zero, their energies agreed within 0.13 meV per atom in nine of ten, but about one magnetic run in fifty ended in another state."}}, "run_times": {"relaxation_and_ground_state": ["The learned potential PET-MAD, first guess at the structure, which DFT may not use (7 atoms): 13 s on 4 vCPUs (Intel Xeon).", "r²SCAN+rVV10 single point, 2 runs (7 atoms): 10 s (245 k-points) and 13 s (75 k-points, spin-polarised) on 4 vCPUs (AMD EPYC).", "r²SCAN+rVV10 relaxation (7 atoms, 75 k-points, 6 steps): 13 s on 4 vCPUs (AMD EPYC).", "r²SCAN+rVV10 single point with band energies, 2 runs (7 atoms, 75 k-points): 8 s (bands at 10 k-points) and 12 s (bands at 39 k-points) on 4 vCPUs (AMD EPYC).", "Together these used 4.6 vCPU-minutes."]}}